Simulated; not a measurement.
{"formula": "BaZn", "space_group": "Pm-3m", "property": "relaxed structure and formation energy", "method": {"name": "r²SCAN", "program": "dft", "known_error": "On alloys and other crystals with few anions or none in our tests, it missed measured formation enthalpies by 0.05 eV per atom and volumes by 1.5% on average."}, "notes": ["A learned potential took the relaxation's first steps, and DFT finished it. No distortion of lower symmetry was looked for, except any that an order of spins or orbitals brings, so the crystal may be unstable against one.", "The hull is built from a list of measured and predicted phases of these elements, in the same method. Most of those were relaxed by a learned potential and then loosely by DFT, which in a few left the potential's cell as it was.", "The states at the Fermi level are averaged over about 0.1 eV.", "The formation energy is relative to bcc Ba and hcp Zn.", "A real form can lie above another if it is made at high pressure or temperature. DFT can also misrank two forms, as r²SCAN puts rutile above anatase, and hcp Co above bcc."], "values": {"formation_energy_eV_per_atom": -0.159, "energy_above_hull_meV_per_atom": 31, "cohesive_energy_eV_per_atom": 1.91, "band_gap_eV": 0.0, "states_at_fermi_level_per_eV_per_atom": 0.72, "unenhanced_sommerfeld_coefficient_mJ_per_K2_per_mol_of_atoms": 1.7, "density_g_per_cm3": 4.96, "volume_Å3_per_atom": 33.95, "magnetic_order": "none", "dimensions_of_bonding": 3, "is_polar": false, "nearest_neighbours_Å": {"Ba–Zn": 3.53}, "neighbours": {"Ba": "8 Zn at 3.53 Å and 6 Ba at 4.08 Å", "Zn": "8 Ba at 3.53 Å [cube]"}, "lowest_mixture_of_other_formulas": [{"formula": "Ba2Zn3", "space_group": "Immm", "share_of_atoms": 0.625, "formation_energy_eV_per_atom": -0.215, "structure_is_from": "Alexandria"}, {"formula": "Ba2Zn", "space_group": "I4/mmm", "share_of_atoms": 0.375, "formation_energy_eV_per_atom": -0.149, "structure_is_from": "the Materials Project"}], "energy_above_that_mixture_meV_per_atom": 31}, "structure": {"cell": {"a": 4.08}, "sites": [["Ba", "1a", 0, 0, 0], ["Zn", "1b", 0.5, 0.5, 0.5]], "relaxed_in": "r²SCAN", "before_relaxation": {"source": "a calculated one from the Materials Project", "space_group": "Pm-3m", "cell": {"a": 4.079}, "sites": [["Ba", "1a", 0, 0, 0], ["Zn", "1b", 0.5, 0.5, 0.5]]}}, "notes_on_the_results": {"notes": ["Another structure of this formula, one built by analogy with a form of SrZn, in space group Pnma, lies 19 meV per atom below the crystal. That structure has a formation energy of −0.178 eV per atom and 34.9 Å³ per atom, and is listed with 8 atoms in its primitive cell. On its own mesh of k-points, that structure's gap is zero in r²SCAN.", "The relaxed crystal is itself among the listed phases, one from the Materials Project, and the Materials Project or the COD lists a sample in its space group.", "No lower state came from starting with parallel or opposed spins."]}, "run_times": {"relaxation_and_ground_state": ["r²SCAN single point, 8 runs: from 1 s (2 atoms, 864 k-points, light settings) to 24 s (4 atoms, 432 k-points, spin-polarised, light settings) on 4 vCPUs, summing to 63 s.", "r²SCAN relaxation, 2 runs (2 atoms, 4 steps): 8 s (1,372 k-points) and 10 s (3,456 k-points) on 4 vCPUs (AMD EPYC).", "r²SCAN single point with band energies (2 atoms, 686 k-points, bands at 140 k-points): 6 s on 4 vCPUs (AMD EPYC).", "Together these used 5.8 vCPU-minutes."]}}